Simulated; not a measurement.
{"formula": "La2Fe14B", "space_group": "P4_2/mnm", "property": "magnetic ground state among collinear orders", "method": {"name": "r²SCAN", "program": "dft", "known_error": "On metals of V to Ni other than oxides and halides in our tests, it told rightly whether a magnet has a net moment or is an antiferromagnet in 82 of 96, made strong magnets' net moments 14% too large on average, and gave moments to 13 of 22 that have no magnetic order. Its competing phases and elements may have used any of our builds. Put on one zero, their energies agreed within 0.13 meV per atom in nine of ten, but about one magnetic run in fifty ended in another state."}, "notes": ["The moments are spins alone, and a site's is that within a sphere whose radius is about 0.4 of its atom's shortest bond.", "A label such as La1 counts that element's sites, in the structure's order.", "Moments that are too large can reverse the polarisation's sign, as they do in iron.", "r²SCAN puts the magnetic metals Cr, Fe and Co too low in energy beside many of their compounds, so one that has been made can seem unstable, most of all where that element is among its competing phases.", "In our tests r²SCAN made most magnetic metals' net moments too large, a few by over half. A weak moment can be several times too large, and even a large one may not be real."], "caution": "Some of these results are doubtful; see the notes after them.", "values": {"magnetic_order": "ferromagnetic", "kind_of_order_is_decided_in_this_method": true, "net_moment_μB_per_formula_unit": 33.94, "magnetisation_T": 1.65, "site_moments_μB": {"La1": -0.33, "La2": -0.36, "Fe1": 2.79, "Fe2": 2.34, "Fe3": 3.0, "Fe4": 2.68, "Fe5": 2.7, "Fe6": 2.57, "B": -0.24}, "spin_polarisation_at_fermi_level_percent": -26, "list_of_orders": [{"order": "parallel spins", "energy_meV_per_magnetic_atom": 0}, {"order": "spins opposed in none of the Fe4–Fe5 pairs at 2.41 Å, none of the Fe2–Fe6 pairs at 2.49 Å, half of the Fe1–Fe5 pairs at 2.53 Å, none of the Fe3–Fe4 pairs at 2.64 Å and all of the Fe1–Fe1 pairs at 6.18 Å", "energy_meV_per_magnetic_atom": 47}, {"order": "spins opposed in none of the Fe4–Fe5 pairs at 2.41 Å, none of the Fe2–Fe6 pairs at 2.49 Å, half of the Fe1–Fe5 pairs at 2.53 Å, none of the Fe3–Fe4 pairs at 2.64 Å and none of the Fe1–Fe1 pairs at 6.18 Å", "energy_meV_per_magnetic_atom": 48}, {"order": "spins opposed in all of the Fe4–Fe5 pairs at 2.41 Å, none of the Fe2–Fe6 pairs at 2.49 Å, none of the Fe1–Fe5 pairs at 2.53 Å, none of the Fe3–Fe4 pairs at 2.64 Å and none of the Fe1–Fe1 pairs at 6.18 Å", "energy_meV_per_magnetic_atom": 231}]}, "measured": ["Measured: saturation magnetisation 1.38 T (single crystal, 300 K).", "Measured: saturation magnetisation 1.38 T (tetragonal R2Fe14B, 293 K).", "Measured on La2Fe14B (phase not stated): saturation moment per atom 1.8 μB (4.2 K, at 14 T).", "Measured on La2Fe14B (phase not stated): saturation moment per atom 1.82 μB (4.2 K, magnetization curves)."], "structure": {"cell": {"a": 8.796, "c": 12.365}, "sites": [["La", "4f", 0.1385, 0.1385, 0], ["La", "4g", 0.2689, 0.7311, 0], ["Fe", "4c", 0, 0.5, 0], ["Fe", "4e", 0, 0, 0.3844], ["Fe", "8j", 0.1821, 0.1821, 0.2543], ["Fe", "8j", 0.4001, 0.4001, 0.2902], ["Fe", "16k", 0.0365, 0.6377, 0.1774], ["Fe", "16k", 0.068, 0.7258, 0.3709], ["B", "4f", 0.3777, 0.3777, 0]], "relaxed_in": "r²SCAN", "starting_structure": "a calculated one from the Materials Project"}, "ground_state": {"method": "r²SCAN", "program": "dft", "energy_above_hull_meV_per_atom": 39}, "notes_on_the_results": {"notes": ["By their coarse meshes of k-points, the list's energies can be several meV off.", "The polarisation is averaged over about 0.1 eV, and is negative since it favours the minority spin.", "The opposed moments on La are too small to count in the order's name, and over 0.5 μB they would make it ferrimagnetic.", "This is the lowest state found from 27 collinear starts. The list's distances and energies, per Fe, are from rougher runs with fewer k-points, on the structure relaxed from parallel spins. With the two compared states relaxed and with the full k-points, the best other state lies 43 meV per Fe higher. The list leaves out further states, from +62 up."]}}